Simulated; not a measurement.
{"formula": "MgInF3", "space_group": "Pm-3m", "property": "band gap", "method": {"name": "HSE06, without phonons or spin–orbit coupling, but for the values that name the coupling", "program": "dft", "known_error": "In our tests on 31 oxides and halides of Zn, Cd, Ga, In, Ge, Sn or Sb, HSE06's gap was nearly always narrower than the measured one, by 0.55 eV on average."}, "values": {"band_gap_eV": 3.7, "gap_type": "indirect", "valence_top_at": "M", "conduction_bottom_at": "X", "least_direct_gap_eV": 4.07, "least_direct_gap_at": "X", "band_gap_with_spin_orbit_eV": 3.68}, "structure": {"cell": {"a": 4.073}, "sites": [["Mg", "1a", 0, 0, 0], ["In", "1b", 0.5, 0.5, 0.5], ["F", "3d", 0.5, 0, 0]], "relaxed_in": "r²SCAN", "starting_structure": "a calculated one from the Alexandria database"}, "ground_state": {"method": "r²SCAN", "program": "dft", "energy_above_hull_meV_per_atom": 95, "band_gap_eV": 3.15, "magnetic_order": "none"}, "notes_on_the_results": {"notes": ["The gap with spin–orbit coupling is HSE06's, less the 0.02 eV that the coupling takes from the gap in r²SCAN on this structure."]}, "run_times": {"this_property": ["HSE06 single point with band energies (5 atoms, 5×5×5 k-mesh, bands at 2 k-points): 12 s on 16 vCPUs (Intel Xeon).", "r²SCAN+SOC single point with band energies (5 atoms, 128 k-points, with a search for the band edges over many further k-points): 6 s on 4 vCPUs (Intel Xeon).", "Together these used 3.6 vCPU-minutes.", "Of these, the runs added for a study of the band edges with spin–orbit coupling (methods run: r²SCAN+SOC) used 24 vCPU-seconds.", "A calculation may also rest on runs that weren't added for it."]}}